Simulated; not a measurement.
{"formula": "AgSn2(PO4)3", "space_group": "R-3c", "property": "pair of antisites", "of": {"defect": "Ag and Sn on each other's sites", "charge": 0}, "method": {"name": "r²SCAN supercell, relaxed in a fixed cell", "program": "dft", "known_error": "It wasn't checked against measurement; in our tests larger cells changed it by up to 0.52 eV, and may change it by more where the two atoms aren't neighbours or leave their sites."}, "notes": ["Only the neutral defect was calculated, though in a crystal with a gap a charged one may cost less.", "The values leave out spin–orbit coupling.", "The remaining notes are on the crystal's structure and ground state.", "r²SCAN puts Cu's and Ag's filled d levels too high, so such a compound's gap is typically 0.8 to 1.5 eV too narrow, and can close."], "structure": {"cell": {"a": 8.658, "c": 22.618}, "sites": [["Ag", "6b", 0, 0, 0], ["Sn", "12c", 0, 0, 0.147], ["P", "18e", 0.2915, 0, 0.25], ["O", "36f", 0.0232, 0.1899, 0.9114], ["O", "36f", 0.0275, 0.2089, 0.1942]], "relaxed_in": "r²SCAN", "starting_structure": "a calculated one from the Materials Cloud three-dimensional crystals database, as copied in the data set Massive Atomic Diversity"}, "values": {"energy_to_exchange_two_nearby_atoms_eV": null}, "ground_state": {"method": "r²SCAN", "program": "dft", "energy_above_hull_meV_per_atom": 0, "magnetic_order": "none"}, "notes_on_the_results": {"notes": ["Its energy isn't settled. Of the 62 atoms over 5.0 Å away, it moves 2 by more than the 0.5 Å that is allowed. The largest such move is Ag's 0.89 Å, so the supercell may be too small for it, or the crystal unstable. In a supercell of 108 atoms that repeats every 9.0 Å, the calculation gave 4.45 eV for the exchange of Ag–Sn (3.32 Å). The swap is set against the supercell relaxed without it, which lies 0.15 eV under the undistorted crystal. A lone swap's energy in this crystal may be very different, so nothing here counts as a value. A learned potential (PET-OMat) finds the crystal itself ready to distort, as DFT does, so DFT started from the undistorted crystal. Other minima weren't looked for, and one may be lower."]}, "run_times": {"this_property": ["The learned potential PET-OMat, relaxations of a supercell with an antisite pair (108 atoms, 1 defect position): 93 s on 16 vCPUs (AMD EPYC).", "r²SCAN relaxation in a fixed cell, 2 runs (108 atoms, 6 k-points): 54 s (8 steps) and 1.8 min (14 steps) on 16 vCPUs (Intel Xeon).", "r²SCAN single point, 4 runs (108 atoms): from 27 s (12 k-points) to 1.7 min (6 k-points, spin-polarised) on 16 vCPUs, summing to 3.9 min.", "r²SCAN single point, 2 runs (36 atoms): 21 s (18 k-points) and 35 s (36 k-points) on 4 vCPUs (Intel Xeon).", "Together these used 2.2 vCPU-hours.", "Its runs, timed or not, include those on the perfect crystal."]}}